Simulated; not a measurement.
{"formula": "La2MnRh3Ge4", "space_group": "P-4m2", "property": "plasma frequency and Fermi velocity", "method": {"name": "r²SCAN", "program": "Our DFT code and BoltzTraP2 26.3.1", "known_error": "In our tests on 28 metals, its plasma frequencies missed the measured ones by 13% in the median and were mostly too high, most of all in the magnets Fe and FeSn, at 1.7 and 2.6 times the measured."}, "notes": ["BoltzTraP2 interpolated the bands from 640 irreducible k-points. The sums over the Fermi surface are at 300 K, without spin–orbit coupling, averaged over magnetic domains. The plasma frequency is Drude's, unscreened. All electrons are taken to have one mean free path λ, which isn't calculated. Correlations that make electrons heavier are left out.", "These are the figures of the magnetic order that is given, and can change much with that order.", "The remaining notes are on the crystal's structure and ground state.", "r²SCAN can give a metal moments that are too large, or that the real one lacks, and can choose the wrong order."], "caution": "The crystal's structure or ground state is in some doubt; see the notes after the results.", "structure": {"cell": {"a": 4.281, "c": 10.34}, "sites": [["La", "2g", 0, 0.5, 0.2575], ["Mn", "1a", 0, 0, 0], ["Rh", "1b", 0.5, 0.5, 0], ["Rh", "2g", 0, 0.5, 0.6213], ["Ge", "1c", 0.5, 0.5, 0.5], ["Ge", "1d", 0, 0, 0.5], ["Ge", "2g", 0, 0.5, 0.8632]], "relaxed_in": "r²SCAN", "starting_structure": "a calculated one from the Alexandria database"}, "values": {"plasma_frequency_eV": 2.84, "rms_fermi_velocity_1e5_m_per_s": 3.13, "resistivity_times_mean_free_path_1e-16_ohm_m2": 21.7, "lowest_plasma_frequency_eV": 1.39, "highest_plasma_frequency_eV": 3.34, "resistivity_times_mean_free_path_along_best_axis_1e-16_ohm_m2": 16.3, "resistivity_times_mean_free_path_along_worst_axis_1e-16_ohm_m2": 66.9}, "ground_state": {"method": "r²SCAN", "program": "our DFT code", "energy_above_hull_meV_per_atom": 49, "magnetic_order": "antiferromagnetic"}, "repeats": [{"of": "a sum over the Fermi surface", "report": ["Fermi surface at 300 K, on the structure that our DFT code relaxed, by BoltzTraP2 on VASP's bands in r²SCAN without spin–orbit coupling, averaged over magnetic domains.", "The plasma frequency is 3.34 eV in the ab plane and 1.39 along c, with a root mean square of 2.84. The root-mean-square velocity is 3.13 × 10⁵ m/s. On its own k-mesh and at 300 K, this sum has 0.60 states per eV and atom at the Fermi level.", "With one mean free path for all electrons, the resistivity times that path is 16.3 × 10⁻¹⁶ Ω m² in the ab plane and 66.6 along c, with a harmonic mean of 21.7.", "Each run chooses its own uniform k-mesh, which here has 4,050 points, so part of any difference from another run may be the mesh's."], "run_times": {"this_calculation": ["BoltzTraP2, band interpolation and Boltzmann transport, 4 runs (20 atoms, 26 bands): from 3 s (45 irreducible k-points) to 8 s (640 irreducible k-points) on 4 vCPUs, summing to 21 s."]}}], "notes_on_the_results": {"notes": ["The plasma frequency is 3.34 eV in the ab plane and 1.39 along c, with a root mean square of 2.84. On their own k-mesh, these sums have 0.60 states per eV and atom at the Fermi level.", "The resistivity times λ is 16.3 × 10⁻¹⁶ Ω m² in the ab plane and 66.9 along c, with a harmonic mean of 21.7.", "The remaining notes are on the crystal's structure and ground state.", "Another structure of this formula, one built by analogy with a form of La₂Rh₃IrGe₄, in space group P-4m2 too but with its atoms arranged differently, lies 45 meV per atom below the crystal.", "In its magnetic order, a distortion shifts atoms by up to 0.01 Å, which is averaged out in the structure that is given."]}, "run_times": {"this_property": ["Our DFT code, r²SCAN single point with band energies, 8 runs (20 atoms, 256 k-points, spin-polarised): from 1.9 min (bands at 45 k-points) to 11 min (bands at 320 k-points) on 16 vCPUs, summing to 37 min.", "BoltzTraP2, band interpolation and Boltzmann transport, 4 runs (20 atoms, 26 bands): from 5 s (45 irreducible k-points) to 6 s (640 irreducible k-points) on 4 vCPUs (AMD EPYC), summing to 21 s.", "Together these used 9.8 vCPU-hours."]}}